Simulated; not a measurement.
{"formula": "Ba(BrO3)2·H2O", "space_group": "C2/c", "property": "lattice thermal conductivity", "of": {"temperature_K": 600}, "method": {"name": "the phonons' Boltzmann equation with three-phonon, four-phonon and isotope scattering, and wave-like tunnelling between branches, on forces from r²SCAN", "program": "The DFT code, phono3py 4.13 and FourPhonon 1.3, with our own scripts for the force constants", "known_error": "In our tests near 300 K, some in PBEsol, crystals that were too anharmonic for this method or had imaginary modes came out at 0.3 to 4 times the measured value."}, "notes": ["An element's sites are numbered in the order in which the structure lists them.", "Wavevectors q are in the reciprocal axes of the conventional cell.", "The remaining notes are on the crystal's structure and ground state.", "The gap in r²SCAN is typically 20 to 30% too narrow, by our tests."], "caution": "Some of these results are doubtful; see the notes after them.", "structure": {"cell": {"a": 12.872, "b": 7.937, "c": 9.061, "beta": 131.64}, "sites": [["Ba", "4e", 0, 0.1404, 0.25], ["H", "8f", 0.0373, 0.2703, 0.8631], ["Br", "8f", 0.1909, 0.4716, 0.6916], ["O", "4e", 0, 0.8003, 0.25], ["O", "8f", 0.1011, 0.3485, 0.105], ["O", "8f", 0.1459, 0.0313, 0.6319], ["O", "8f", 0.189, 0.408, 0.5148]], "relaxed_in": "r²SCAN", "starting_structure": "a measured one from the Crystallography Open Database"}, "values": {"conductivity_W_per_m_K": null}, "ground_state": {"method": "r²SCAN", "program": "dft", "energy_above_hull_meV_per_atom": 98, "magnetic_order": "none"}, "notes_on_the_results": {"notes": ["The conductivity isn't settled, since at 600 K the calculated widths of its phonons are on average 88.8% of their frequencies, counting none as over 100%, and we trust this perturbation theory only up to 8%. Without four-phonon scattering, whose calculated rates are unsure once they are so high, the mean width would be 18.7%. The fitted force constants give no imaginary phonon.", "The solution itself came to 0.84 W/(m K), as a mean over directions. That and the figures below may be far off, and count as no values. In our tests, crystals that were too anharmonic mostly came out at 0.4 to 0.9 times their measured conductivities, but CuI at 4 times. The force constants were fitted to the forces in 70 randomly displaced supercells, with Born charges found by perturbation theory with r²SCAN.", "By direction, the solution came to 0.48 W/(m K) along a, 0.76 along b and 1.05 along c, and its principal values are 0.46, 0.76 and 1.30. The lowest lies 9° from a.", "The heat capacity is 2.46 MJ/(m³ K). In displacements as large as classical thermal motion's, the cubic forces are 25% of the harmonic ones. The strongest bonds set that figure, which says little of a loosely held atom. Over all the modes, most of which carry little heat, the phonons' widths are on average 88.8% of their frequencies, and would be 18.7% without four-phonon scattering. Four-phonon collisions make 84% of the scattering of those that carry the heat.", "Half of the heat is carried by phonons below 178 cm⁻¹, and nine tenths below 842, in a spectrum that reaches 3666 and whose widest gap runs from 1595 to 3575. Half is carried by free paths of over 0.02 nm, in modes that hold 5.6% of the heat capacity. Half is carried by phonons that are faster than 0.79 km/s, and half by those that live longer than 0.03 ps. These medians follow whichever modes still carry the heat, so more scattering can raise them. Those figures are of the mean over directions. In the worst one, half of the heat is carried by modes that hold 3.0% of the heat capacity, and the carriers' velocities have a median component that way of 0.57 km/s, and their lifetimes a median of 0.04 ps. In the best, those are 2.6%, 0.68 km/s and 0.03 ps.", "By frequency, in steps of 100 cm⁻¹ from zero, the shares of the heat are 21, 41, 2, 2, 0, 0, 0, 10 and 23%. By branch, counted from the lowest at each wavevector, the first 6 carry 1, 1, 1, 1, 4 and 1%, and the other 66 together 91%.", "These are the 8 modes with the largest shares of the heat on this mesh of 210 wavevectors, each with its number of equivalent wavevectors, its frequency, speed and lifetime, and their joint share: branch 66 at q = (0, 1/7, 1/5), ×4, 848 cm⁻¹, 2.7 km/s, 0.04 ps, 1.8%; branch 5 at q = (2/3, 0, −2/5), ×2, 59 cm⁻¹, 2.4 km/s, 0.07 ps, 1.8%; branch 64 at q = (1/3, 0, −1/5), ×2, 829 cm⁻¹, 2.4 km/s, 0.10 ps, 1.7%; branch 66 at q = (1/3, 2/7, 0), ×4, 844 cm⁻¹, 1.6 km/s, 0.06 ps, 0.9%; branch 64 at q = (1/3, 1/7, −1/5), ×4, 828 cm⁻¹, 1.6 km/s, 0.06 ps, 0.9%; branch 66 at q = (0, 0, 1/5), ×2, 855 cm⁻¹, 2.6 km/s, 0.05 ps, 0.9%; branch 66 at q = (0, 2/7, 1/5), ×4, 840 cm⁻¹, 1.3 km/s, 0.07 ps, 0.7%; branch 66 at q = (1, 2/7, −1/5), ×4, 849 cm⁻¹, 1.1 km/s, 0.09 ps, 0.6%. The modes nearest Γ also stand for the longer waves that the mesh misses, so their shares, and those of the lowest frequencies, depend on the mesh. The four-phonon rates are sampled at random, so the lifetime and share of a mode that is scattered mostly that way can be far off.", "It would be 14% higher without four-phonon scattering, the same with one isotope of each element, and the same by relaxation times. Tunnelling between modes gives 100% of it, or 0.84 W/(m K), which is left out of the shares of the heat above. In grains of 100 nm, whose walls scatter every phonon, it is 0.84 W/(m K), or 100% as much. That includes 0.84 W/(m K) of tunnelling, which was calculated again with the walls' scattering added to the modes' widths. Of the heat in those grains, tunnelling aside, half is carried below 178 cm⁻¹ and nine tenths below 842, and the lowest three branches carry 3%. With tunnelling, the conductivity within such a grain is 0.48 W/(m K) along a, 0.76 along b and 1.05 along c. Tunnelling isn't calculated again for the mean values without four-phonon scattering and with one isotope of each element, but is held at 0.84 W/(m K).", "By the fitted force constants, the lowest optical mode at Γ is 28 cm⁻¹, with 80% of its kinetic energy on O (62% on O1 and 14% on O3) and 12% on Br; and the lowest mode of the waves that double the cell, at q = (1, 0, 1/2), is 21 cm⁻¹, with 54% of its kinetic energy on O (31% on O1 and 11% on O3), 31% on Br and 14% on Ba. Under 40 cm⁻¹ the fit can be off by tens of cm⁻¹, and can hide a weak instability. A mode can be low because its atoms are heavy, so these shares needn't show which atom is held most loosely.", "At 600 K its phonons are strongly damped. Heat then also shifts their frequencies, which is left out, and can change the value by a third or more. The widths and the four-phonon share may be too high, and the conductivity too low, since the crystal has stiff bonds, with phonons up to 3666 cm⁻¹, and where such bonds swing, as in a molecular ion, this method can overstate four-phonon scattering. Hydrogen's zero-point motion is large, and its effect on the force constants is left out. In our test, r²SCAN gave LiH 1.5 times its measured conductivity, and NaH 3 times a pressed pellet's.", "A separate calculation of its harmonic spectrum, by frozen waves, found no imaginary mode at its own wavevectors."]}, "run_times": {"this_property": ["Drawing of randomly displaced supercells: 2 s on 4 vCPUs (AMD EPYC).", "r²SCAN single point, 62 runs: from 4 s (72 atoms, 4 k-points) to 21 s (120 atoms, 6 k-points) on 16 vCPUs, summing to 10 min.", "r²SCAN single point, 12 runs: from 11 s (96 atoms, 1 k-point) to 21 s (120 atoms, 1 k-point) on 4 vCPUs (AMD EPYC), summing to 3.1 min.", "r²SCAN DFPT permittivity and Born charges with their ground state (24 atoms, 3×3×3 k-mesh, further k-points of its own for the field's response): 15 s on 16 vCPUs (AMD EPYC).", "phono3py and FourPhonon, phonon Boltzmann transport with three-phonon scattering and randomly sampled four-phonon processes, after a fit of force constants to given forces (24 atoms, 210 three-phonon q-points): 4.3 min on 16 vCPUs (Intel Xeon).", "Together these used 4.1 vCPU-hours."]}}